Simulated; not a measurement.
{"property": "XPS core-level shifts at a defect", "host": "4H-SiC", "formula": "SiC", "space_group": "P6_3mc", "defect": "Mg on a site of Si next to Si on a site of C", "symbol": "Mg_Si–Si_C(0)", "charge": 0, "series": ["Core-level shifts of Mg in 4H-SiC", "Core-level shifts of the host's atoms around a guest on a site of Si next to Si on a site of C in 4H-SiC"], "method": "Every value is calculated by DFT, and not measured, in the plane-wave PAW program VASP 6.6.1. The cell has 160 sites, on a lattice from r²SCAN in our DFT code, with one mean-value k-point, a cutoff of 410 eV and the PAW files C, Mg_GW and Si_GW. The start is the lowest state of this charge in an earlier search of many sites, shapes and spins, in r²SCAN and HSE06. Its relaxation is in the meta-GGA r²SCAN, as a closed shell. That state's bonds, charges and core levels are used to choose at most three atoms, within 5.5 Å of the defect. On that structure, r²SCAN, the screened hybrid HSE06 and the GGA PBEsol give each one's binding energy as the difference of two total energies (ΔSCF), without and with a whole core hole. Its electron leaves the cell, the valence electrons relax, and the atoms and the other core electrons are held. The hole has no spin, and there is no spin–orbit coupling. Such an energy holds a constant of the PAW file, so only its shift is given, from a reference in the same supercell. Our own code aligns each cell with the perfect one by its far atoms' core levels, and takes out the potential of a charged defect's images, as Kumagai and Oba's point charges (Phys. Rev. B 89, 195205) in the crystal's calculated static permittivity. Bader charges are from critic2, with the smooth valence density summed in the whole density's basins, so they can differ from all-electron ones. The warm-ups start from neutral atoms' density, which in a charged cell draws a harmless warning from VASP's mixer (BRMIX).", "definitions": "A positive shift is to a higher binding energy. It's that between two peaks of one sample, with one Fermi level, in the limit of few defects. A defect that moves the Fermi level also moves all the peaks together, which isn't counted. A charged defect's own potential is counted, with no screening by free carriers or by a nearby defect of the other sign. The initial-state part is from the Kohn–Sham core level in the ground state, and the screening part is the rest, which is negative where the electrons screen the hole better than at the reference. The final state is the one that an SCF with a closed shell reached, and there are no satellites, widths or intensities. Few atoms lie beside a dilute defect, so a shift doesn't show that its peak could be seen. A small v is a vacancy.", "lab_check": "This method missed its lab check, whose mark was a mean miss of 25%. On 36 shifts of a host's atom with one or two known bonds changed, r²SCAN's mean miss was 0.63 eV, or 56% of the measured shifts' mean size (59% in HSE06 and 52% in PBEsol). Of the 34 that were measured at 0.3 eV or more, it gave 33 the right sign and 1 almost no shift, but it gave the smaller shift of Si–H in silicon the wrong sign. All are lines of O, C, Si, Ge or As, so no metal's line was checked, and none was measured at a lone defect in a bulk crystal. They are of the same bond at a surface, at an interface or in a film, where its strain, screening and charge differ. Our shift was too large in 13 of the 14 where our defect was charged (mostly O–H), and too small in 15 of the 22 where it was neutral. On 6 shifts between two forms of a guest, mostly in heavily doped or implanted samples, r²SCAN's mean miss was 2.55 eV (89%), with every sign right. Most of that miss is from two shifts in SiO₂ between forms of opposite charge, which it made about 2.5 times too large.", "known_error": "In our tests in r²SCAN, a cell about twice as large moved 35 shifts at 16 charged defects by a mean 0.02 eV (1.5% of their mean size) and at most 0.08, and 12 shifts at 6 neutral ones by a mean 0.04 eV (6%) and at most 0.15, at a deep defect in silicon. A cutoff of 600 eV with harder PAW files for the light elements moved 20 shifts by a mean 0.01 eV (0.7%). Like atoms' core levels in the perfect cells differ by up to 0.04 eV, and mostly by under 0.01, so a shift of under 0.1 eV means little. Searching 61 defects again, with three times the random moves, found a lower state at 7 of their 183 stable charges (4%).", "notes": ["In our test on one pair of gas molecules, the frozen core of this PAW file for Mg made the Mg 2p shift 13% larger than all-electron ΔSCF's in PySCF.", "In our tests on a few gas molecules, the frozen core of this PAW file for Si made Si 2p shifts about 10% larger than all-electron ΔSCF's in PySCF with bonds to F or Cl, and about 20% with bonds to O."], "lines": [{"line": "Mg 2p", "atom": "Mg1", "which": "the defect's own Mg", "neighbours_in_r²SCAN": "4 C at 2.02 to 2.25 Å and 4 Si at 2.44 to 2.55 Å", "against": "the line of Mg_Si(-2) in the same crystal", "shift_eV": {"r²SCAN": 1.48, "HSE06": 1.54, "PBEsol": 1.41}, "agreement_between_methods": "The three methods agree on the sign. They span 0.13 eV, or 9% of their mean size.", "parts_in_r²SCAN_eV": {"initial_state": 1.63, "screening": -0.15}, "alignment_and_images_included_in_r²SCAN_eV": 0.73, "reference_sites_in_r²SCAN": [{"neighbours": "4 C at 2.08 to 2.10 Å", "Bader_charge_e": 1.56}]}, {"line": "Si 2p", "atom": "Si2", "which": "part of the defect itself, on no site of Si's own or sharing one", "neighbours_in_r²SCAN": "3 Si at 2.20 Å and 1 Mg at 2.44 Å", "against": "the mean line of Si's sites in the perfect crystal", "note": "With the hole the lowest empty level lies only 0.09 eV in r²SCAN and 0.06 eV in PBEsol above the highest filled one, at this k-point, and the far atoms feel only part of the charge that they do of a hole in the perfect crystal (58% in r²SCAN and 60% in PBEsol). So some charge may have fallen towards that hole, or another final state may lie close by, and this shift is less sure.", "shift_eV": {"r²SCAN": -1.83, "HSE06": -1.5, "PBEsol": -1.63}, "agreement_between_methods": "The three methods agree on the sign. They span 0.33 eV, or 20% of their mean size.", "parts_in_r²SCAN_eV": {"initial_state": -1.0, "screening": -0.83}, "alignment_and_images_included_in_r²SCAN_eV": 0.02, "reference_sites_in_r²SCAN": [{"share": 0.5, "neighbours": "4 C at 1.88 to 1.89 Å", "Bader_charge_e": 2.74, "shift_from_the_mean_eV": -0.02}, {"share": 0.5, "neighbours": "4 C at 1.89 to 1.90 Å", "Bader_charge_e": 2.73, "shift_from_the_mean_eV": 0.02}]}, {"line": "C 1s", "atom": "C4", "which": "the C whose bonds the defect changes most, or one of several such, which is on or near a site of its own, 2.0 Å from the nearest part of the defect", "neighbours_in_r²SCAN": "3 Si at 1.82 to 1.88 Å and 1 Mg at 2.02 Å", "against": "the line of C on the same kind of site in the perfect crystal", "shift_eV": {"r²SCAN": -0.98, "HSE06": -0.98, "PBEsol": -0.92}, "shift_from_the_mean_line_of_all_its_sites_eV": {"r²SCAN": -1.01, "HSE06": -1.0, "PBEsol": -0.95}, "agreement_between_methods": "The three methods agree on the sign. They span 0.06 eV, or 6% of their mean size.", "parts_in_r²SCAN_eV": {"initial_state": -0.56, "screening": -0.42}, "alignment_and_images_included_in_r²SCAN_eV": 0.02, "reference_sites_in_r²SCAN": [{"is_this_atom's": true, "share": 0.5, "neighbours": "4 Si at 1.88 to 1.90 Å", "Bader_charge_e": -2.73, "shift_from_the_mean_eV": -0.03}, {"share": 0.5, "neighbours": "4 Si at 1.89 Å", "Bader_charge_e": -2.73, "shift_from_the_mean_eV": 0.03}]}], "structure_in_r²SCAN": {"shape": "One Mg lies 0.81 Å from a 4-fold site of Si, with 4 C at 2.02 to 2.25 Å and 4 Si at 2.44 to 2.55 Å. One Si lies on a 4-fold site of C, with 3 Si at 2.20 Å and 1 Mg at 2.44 Å. Those two atoms are 2.44 Å apart. The site of Si that holds Mg is of kind 1 of 2, which has 4 C at 1.88 to 1.89 Å in the perfect crystal. The site of C that holds Si is of kind 2 of 2, which has 4 Si at 1.89 Å in the perfect crystal.", "largest_force_eV_per_Å": 0.02, "triplet_above_the_closed_shell_at_this_structure_and_k_point_eV": 0.59, "nearest_and_most_shifted_atoms": {"columns": "atom, x, y and z (Å from the defect's middle), and initial-state shift (eV; C 1s, Mg 2p and Si 2p) from its own site in the perfect crystal, or for one of the defect's own atoms from its reference", "rows": ["Mg1 0.018 0.000 -1.222 +1.63", "Si2 -0.018 0.000 1.222 -1.00", "C3 -0.005 -2.013 -1.056 -0.56", "C4 1.758 1.014 -1.065 -0.56", "C5 -1.736 0.993 -1.043 -0.45", "Si6 -0.001 2.006 2.114 -0.40", "Si7 -1.751 -1.010 2.117 -0.37", "Si8 1.733 -0.997 2.107 -0.38", "C9 0.002 0.000 -3.476 +0.59", "Si10 1.633 0.943 -2.940 +0.10", "Si11 -0.003 -1.879 -2.934 +0.09", "Si12 -1.623 0.931 -2.931 +0.13", "C13 -1.588 2.739 1.482 -0.09", "C14 -3.183 -0.002 1.481 -0.06", "C15 1.579 -2.739 1.478 -0.09", "C16 -1.592 -2.753 1.478 -0.06"]}, "references": {"Mg_Si(-2)": "One Mg lies on a 4-fold site of Si, with 4 C at 2.08 to 2.10 Å. The site of Si that holds Mg is of kind 1 of 2, which has 4 C at 1.88 to 1.89 Å in the perfect crystal."}, "primitive_cell_Å": ["3.0779 0.0000 0.0000", "-1.5390 2.6655 0.0000", "0.0000 0.0000 10.0772"], "supercell_matrix": [[0, 4, 0], [2, -1, -1], [-5, -2, 0]], "nearest_image_Å": 12.3}, "run_times": ["r²SCAN relaxation in VASP, with core levels and a triplet's single point, 2 runs (160 atoms): 475 to 731 s each on 16 vCPUs (AMD EPYC, Intel Xeon).", "r²SCAN relaxation of the perfect cell in VASP, with core levels and Bader charges (160 atoms): 369 s on 16 vCPUs (AMD EPYC).", "r²SCAN single point in VASP, and its Bader charges in critic2, 3 runs (160 atoms): 202 to 228 s each on 16 vCPUs (AMD EPYC).", "r²SCAN single points without a core hole and with each, in VASP, from a semilocal warm-up, 4 runs (160 atoms): 379 to 1,109 s each on 16 vCPUs (AMD EPYC, Intel Xeon).", "HSE06 single point without a core hole, in VASP, from a semilocal warm-up, 3 runs (160 atoms): 589 to 671 s each on 16 vCPUs (AMD EPYC).", "HSE06 single point with a core hole, in VASP, from a semilocal warm-up, 8 runs (160 atoms): 397 to 1,465 s each on 16 vCPUs (AMD EPYC).", "PBEsol single points without a core hole and with each, in VASP, from a semilocal warm-up, 4 runs (160 atoms): 136 to 518 s each on 16 vCPUs (AMD EPYC).", "PBEsol single point without a core hole, in VASP, from a semilocal warm-up (160 atoms): 72 s on 16 vCPUs (AMD EPYC)."]}